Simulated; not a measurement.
{"formula": "Mg2Sn3O8", "space_group": "P6_3mc", "property": "Pockels effect", "method": {"name": "r²SCAN perturbation theory for χ⁽²⁾, the Raman tensors, the Born charges and the vibrations at Γ, in a clamped cell at 0 K and at low optical frequency", "program": "The DFT code, with our own scripts for combining those by Veithen, Gonze and Ghosez's formula", "known_error": "In our tests on ten bulk crystals with gaps over 1.5 eV in r²SCAN, a main entry was typically 16% from the measured one and 0.6 to 1.3 times it, but three or four times off against films of AlN and GaN, and other entries were rougher."}, "notes": ["r is in Voigt's notation, with x along a and z along c. Symmetry gives the entries that aren't listed, and all change sign in the inverted crystal.", "Each largest value is over all polarisations of the light and directions of the field. The field's sense, which isn't given, is the one that makes r positive, and its parts' signs follow that.", "A field E changes the refractive index n by −n³rE/2.", "Where a cation has a lone pair, as Pb, Bi and Sn can, r²SCAN can greatly overstate the polar distortion, as it did in PbTiO₃ and Sn₂P₂S₆.", "The values leave out spin–orbit coupling.", "The remaining notes are on the crystal's structure and ground state.", "The gap in r²SCAN is typically 20 to 30% too narrow, by our tests."], "caution": "The crystal's structure or ground state is in some doubt; see the notes after the results.", "values": {"largest_r_pm_per_V": 1.19, "largest_n3r_pm_per_V": 6.44, "largest_n3r_over_the_permittivity_along_the_field_pm_per_V": 0.76, "of_the_largest_r": {"light_polarised": "along c", "field": "along c", "electrons_part_pm_per_V": 0.66, "ions_part_pm_per_V": 0.54, "clamped_permittivity_along_the_field": 8.44, "vibrations_that_give_most": [{"frequency_cm-1": 203, "part_pm_per_V": 1.13, "kinetic_energy": "55% on Mg, 35% on O and 10% on Sn"}, {"frequency_cm-1": 456, "part_pm_per_V": -0.61, "kinetic_energy": "86% on O"}, {"frequency_cm-1": 641, "part_pm_per_V": 0.47, "kinetic_energy": "99% on O"}]}, "r_pm_per_V": {"r33": 1.19, "r13": -0.57, "r51": -0.12}, "electrons_parts_pm_per_V": {"r33": 0.66, "r13": 0.0, "r51": 0.0}, "ions_parts_pm_per_V": {"r33": 0.54, "r13": -0.57, "r51": -0.13}, "refractive_indices_for_light_polarised": {"across c": 1.932, "along c": 1.755}}, "structure": {"cell": {"a": 6.245, "c": 9.33}, "sites": [["Mg", "2b", "1/3", "2/3", 0], ["Mg", "2b", "1/3", "2/3", 0.3733], ["Sn", "6c", 0.1644, 0.8356, 0.6597], ["O", "2a", 0, 0, 0.0455], ["O", "2b", "1/3", "2/3", 0.7798], ["O", "6c", 0.1692, 0.8308, 0.2618], ["O", "6c", 0.4817, 0.5183, 0.5326]], "relaxed_in": "r²SCAN", "starting_structure": "a calculated one from the Materials Project"}, "ground_state": {"method": "r²SCAN", "program": "dft", "energy_above_hull_meV_per_atom": 67, "magnetic_order": "none"}, "notes_on_the_results": {"notes": ["The electrons' response keeps r²SCAN's own gap, which is about 2.9 eV on its k-mesh, though a mesh can miss the band edges. The cell is clamped, as above its acoustic resonances, so the part that a piezoelectric strain adds is left out.", "The product n³r is largest for about the same light and field as r.", "The ratio of n³r to the clamped permittivity along the field is largest for about the same light and field as r.", "The remaining notes are on the crystal's structure and ground state.", "Learned potentials relaxed some other structures of this formula and put them higher, and DFT didn't calculate them, so one may still be lower."]}, "run_times": {"this_property": ["r²SCAN DFPT Raman tensors and χ⁽²⁾ with their ground state (26 atoms, 48 k-points, further k-points of its own for the field's response): 2.3 min on 16 vCPUs (AMD EPYC).", "r²SCAN DFPT Γ-point phonons, permittivity and Born charges with their ground state (26 atoms, 75 k-points, further k-points of its own for the field's response): 1.7 min on 16 vCPUs (AMD EPYC).", "Together these used 63 vCPU-minutes."]}}